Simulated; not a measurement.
{"formula": "ZrIrSi", "space_group": "Pnma", "property": "surface energy and work function", "of": {"face": "(1 0 0)", "termination": "Zr, with Ir at 0.88 Å beneath it as cut"}, "method": {"name": "r²SCAN on a slab", "program": "dft", "known_error": "In our r²SCAN tests, work functions were 0.2 eV too low on average and up to 0.7 (37 faces of 16 crystals), and five elements' mean surface energies within 21% of measurement; compounds' are untested."}, "notes": ["The surface stress is rough: in our test on one face of a metal, it went from 0.8 to 1.9 N/m with the mesh and the thickness.", "The cut breaks 20.5 Zr–Ir (2.93 to 3.02 Å), 13.6 Zr–Si (2.82 Å), 13.6 Zr–Zr (3.36 to 3.43 Å), 6.8 Ir–Ir (2.97 Å) and 6.8 Ir–Si (2.47 Å) bonds per nm², for the two new faces together.", "The slab is bare and stoichiometric. A learned potential (PET-OMat) chose its cut and starting positions, from which r²SCAN relaxed it. A reconstruction may have been missed, and no other thickness was tried.", "The values leave out spin–orbit coupling."], "structure": {"cell": {"a": 6.565, "b": 3.964, "c": 7.395}, "sites": [["Zr", "4c", 0.0169, 0.25, 0.1825], ["Ir", "4c", 0.1511, 0.25, 0.566], ["Si", "4c", 0.2795, 0.25, 0.8826]], "relaxed_in": "r²SCAN", "starting_structure": "a calculated one from the Materials Project", "slab": {"atoms": 24, "thickness_A": 13.1, "surface_cell": {"a": 3.96, "b": 7.39, "gamma": 90.0}}}, "values": {"surface_energy_J_per_m2": 2.54, "work_function_eV": 2.63, "tensile_surface_stress_averaged_over_directions_N_per_m": -1.3, "outer_atoms_move_out_from_slab_middle_A": {"Zr": -0.22}}, "ground_state": {"method": "r²SCAN", "program": "dft", "energy_above_hull_meV_per_atom": 0, "magnetic_order": "none"}, "run_times": {"this_property": ["The learned potential PET-OMat, first guess at the structure, which DFT may not use (12 atoms): 7 s on 4 vCPUs (AMD EPYC).", "The learned potential PET-OMat, screening and relaxations of candidate slabs, 3 runs (at most 112 atoms): from 32 s (1 face) to 2.0 min (13 faces) on 16 vCPUs (Intel Xeon), summing to 3.5 min.", "r²SCAN relaxation in a fixed cell, 4 runs (cell with vacuum): from 36 s (24 atoms, 50 k-points, 7 steps) to 66 s (24 atoms, 60 k-points, 6 steps) on 16 vCPUs (AMD EPYC), summing to 3.2 min.", "r²SCAN single point, 7 runs: from 16 s (12 atoms, 1,134 k-points) to 53 s (36 atoms, 84 k-points, cell with vacuum) on 16 vCPUs (AMD EPYC), summing to 4.0 min.", "Together these used 2.9 vCPU-hours.", "These runs were for 4 cuts of its faces together."]}}